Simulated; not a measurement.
{"formula": "Ti2S", "space_group": "Pnnm", "property": "electron–phonon coupling and superconductivity", "method": {"name": "Harmonic phonons and their coupling to the electrons by linear response in PBEsol, without spin–orbit coupling, and then the isotropic Eliashberg equations, with an assumed μ* of 0.13, the conventional value (arXiv:cond-mat/9604124), which we take at the phonons' root mean square energy", "program": "dft", "known_error": "In our tests on 33 superconductors, which were without spin–orbit coupling, it missed the measured transition temperatures by a factor of about two on average, and 19 values of λ that are inferred from experiment by a factor of 1.4."}, "notes": ["The mesh of phonons stands for a supercell 11 Å wide. The electrons' smearing of 0.4 eV, with which the phonons were calculated, can hide a weak charge-density wave. For the sums over the Fermi surface, the phonons and their coupling were interpolated onto a much denser mesh.", "A transition temperature of zero means that none was found down to 0.1 K.", "Our own script gets the gap at 0 K, which is Δ and not 2Δ, from the isotropic transition by Mitrović's fit, the coherence length from that gap, and the penetration depth from λ and the plasma energy, as means over directions for a crystal without defects.", "It's in PBEsol since the DFT code's linear response in r²SCAN, as we've set it up, could have outlasted the time that we give a run."], "caution": "Some of these results are doubtful; see the notes after them.", "structure": {"cell": {"a": 11.334, "b": 13.992, "c": 3.315}, "sites": [["Ti", "4g", 0.0301, 0.1105, 0], ["Ti", "4g", 0.0893, 0.5793, 0], ["Ti", "4g", 0.3103, 0.7086, 0], ["Ti", "4g", 0.3473, 0.48, 0], ["Ti", "4g", 0.3813, 0.9224, 0], ["Ti", "4g", 0.4113, 0.2433, 0], ["S", "4g", 0.0663, 0.2939, 0], ["S", "4g", 0.1857, 0.8509, 0], ["S", "4g", 0.2541, 0.0889, 0]], "relaxed_in": "r²SCAN", "starting_structure": "a measured one from the Crystallography Open Database"}, "values": {"electron_phonon_coupling_lambda": 0.35, "lambda_by_the_element_that_moves": {"Ti": 0.26, "S": 0.09}, "three_lowest_branches_share_of_lambda_percent": 7, "most_strongly_coupled_share_of_the_zone_that_gives_half_of_lambda_percent": 48, "superconducting_temperature_K": 0.14, "superconducting_temperature_at_other_mu_star_K": {"0.10": 0.48, "0.16": 0}, "superconducting_temperature_anisotropic_K": 0.14, "superconducting_temperature_by_mcmillans_formula_K": 0.16, "superconducting_temperature_by_allen_and_dynes_formula_K": 0.16, "superconducting_gap_meV": 0.021, "london_penetration_depth_nm": 100, "coherence_length_nm": 1400, "sommerfeld_coefficient_with_phonon_enhancement_mJ_per_K2_per_mol_of_formula_units": 6.2, "states_of_both_spins_at_fermi_level_per_eV_per_atom": 0.65, "plasma_energy_eV": 2.2, "root_mean_square_fermi_speed_1e6_m_per_s": 0.2, "coupling_weighted_logarithmic_mean_phonon_energy_meV": 26, "coupling_weighted_root_mean_square_phonon_energy_meV": 30, "lambda_times_mean_square_phonon_energy_meV2": 310, "phonon_energy_below_which_half_of_lambda_lies_meV": 27, "highest_phonon_energy_meV": 53}, "ground_state": {"method": "r²SCAN", "program": "dft", "energy_above_hull_meV_per_atom": 0, "magnetic_order": "none"}, "notes_on_the_results": {"notes": ["The values aren't for the structure given, but for the one to which it relaxes again in PBEsol, where its volume is 3.0% smaller.", "The anisotropic transition temperature is from equations that let the gap vary over the Fermi surface, and follow the density of states away from the Fermi level. At a quarter of that temperature, the middle 90% of the states at the Fermi level have gaps of 0.017 to 0.026 meV, a spread of 42% of their mean. With a transition under 1 K, that spread is unsure, and isn't among the values.", "With an eighth of the points on the mesh for the Fermi surface, λ comes out within 1%, and the transition within 0.1 K. The density of states on the mesh for the Fermi surface is 3% below the converged one, so λ is probably about as much too low. The figure that is given for the states at the Fermi level is the converged one, and not the mesh's. The phonons' own mesh wasn't refined. At q = (0, 0.5, 0), q = (0, 0.5, 0.5), q = (0.5, 0, 0), q = (0.5, 0, 0.5), q = (0.5, 0.5, 0) and q = (0.5, 0.5, 0.5) in the reciprocal axes of the cell that is given, where a distortion would double the primitive cell, the phonons are merely interpolated, so an instability there could be missed.", "The remaining notes are on the crystal's structure and ground state.", "Learned potentials relaxed some other structures of this formula and put them higher, and DFT didn't calculate them, so one may still be lower."]}, "run_times": {"this_property": ["PBEsol single point (36 atoms, 16 k-points): 20 s on 4 vCPUs (Intel Xeon).", "PBEsol single point (36 atoms, 192 k-points): 15 s on 16 vCPUs (AMD EPYC).", "PBEsol relaxation (36 atoms, 84 k-points, 6 steps): 19 s on 16 vCPUs (AMD EPYC).", "PBEsol DFPT electron–phonon coupling with its ground state, Boltzmann resistivity and Eliashberg equations (36 atoms, 108 k-points, 4-point q-mesh, 2,048-point fine k- and q-mesh): 3.1 h on 60 vCPUs (Intel Xeon).", "Together these used 189 vCPU-hours."]}}